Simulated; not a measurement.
{"formula": "MgHfFe4", "space_group": "F-43m", "property": "optical response and colour of a metal", "method": {"name": "r²SCAN", "program": "dft", "known_error": "In our tests on 21 metals, its reflectance near 633 nm missed the measured one by 4 percentage points in the median, but by 19 to 28 in copper, TiN and AuAl₂, and in an earlier test by 38 in VN."}, "notes": ["The spectrum is that of independent particles, without local fields or spin–orbit coupling. The free electrons' damping isn't calculated, but taken as 0.1 eV. The transitions between bands are smeared by 0.1 eV, and their lifetimes, which would smooth peaks and dips, are left out.", "A reflectance is a flat surface's at normal incidence, and the colour is that of its mirror reflection in daylight. They and ε are means over polarisations. The film is free-standing and has that mean ε, and the sunlight is AM1.5G. The sphere is far smaller than the wavelength, and a value for a range is a mean over photon energy. The dip is the lowest clear local minimum from 390 to 750 nm, and its place is only rough.", "These are the figures of the magnetic order that is given, and can change much with that order. The plasma energy and colour can be far off if the moments are false.", "The lowest plasmon is taken as the first energy at which ε₁ rises through zero with an ε₂ under 2, or under 5 if that zero is sharp. The strongest peak of energy loss can lie far higher. Over 8 eV ε₁ often grazes zero, so the plasmon can be many eV wide, and another zero could have counted. Its energy hasn't been tested against measurement.", "The remaining notes are on the crystal's structure and ground state.", "r²SCAN puts the magnetic metals Cr, Fe and Co too low in energy beside many of their compounds, so one that has been made can seem unstable, most of all where that element is among its competing phases.", "r²SCAN can give a metal moments that are too large, or that the real one lacks, and can choose the wrong order."], "structure": {"cell": {"a": 6.99}, "sites": [["Mg", "4a", 0, 0, 0], ["Hf", "4c", 0.25, 0.25, 0.25], ["Fe", "16e", 0.624, 0.624, 0.624]], "relaxed_in": "r²SCAN", "starting_structure": "a calculated one from the Alexandria database"}, "values": {"unscreened_plasma_energy_of_free_electrons_eV": 3.83, "lowest_plasmon_eV": 8.23, "interband_onset_eV": null, "reflectance_percent": {"450 nm": 46, "550 nm": 56, "633 nm": 56, "650 nm": 56}, "permittivity_at_633_nm": {"ε1": -2.6, "ε2": 20}, "dip_in_reflectance": {"wavelength_nm": 440, "reflectance_percent": 45}, "interband_ε2": {"0.5 eV": 68, "0.75 eV": 78, "1 eV": 43, "1.25 eV": 35, "1.5 eV": 29, "2 eV": 20, "3 eV": 17, "5 eV": 7.9}, "plasmonic_quality_−ε1/ε2_at_633_nm": 0.13, "colour_CIELAB": {"L*": 79, "a*": -1, "b*": 7, "C*": 8}, "sunlight_absorbed_by_an_opaque_piece_percent": 39, "daylight_through_a_10_nm_film_percent": 24, "absorption_of_a_small_sphere_in_water_um2_per_um3": {"400 to 700 nm": 16, "700 to 1350 nm": 4.7}, "mean_interband_ε2_from_800_to_2500_nm": 49}, "ground_state": {"method": "r²SCAN", "program": "dft", "energy_above_hull_meV_per_atom": 96, "magnetic_order": "ferrimagnetic"}, "notes_on_the_results": {"notes": ["The mean ε₁ first rises through zero at 0.50 eV, but with an ε₂ of 79 that is too damped to count as a plasmon. The lowest zero that is sharp, or has little loss, is the plasmon at 8.23 eV.", "Up to 8 eV, the mean ε₂ of the transitions between bands has local peaks of 78 at 0.7 eV and 17 at 3.0 eV. It is already over 1 at 0.3 eV, the lowest energy that is looked at, so no onset is given. A clear window, in which it stays under 1 just above the plasmon, is looked for only where the plasmon lies under 5 eV.", "Between 0.5 and 5 eV, a small sphere of it in water absorbs with its most prominent peak at 2.68 eV, where its cross-section for each volume is 22 μm² per μm³ and ε is −1.1 + 13i. By 5 eV that cross-section has risen further, to 67. The sphere's plasmon needs ε₁ near −3.5 and a small ε₂."]}, "run_times": {"this_property": ["r²SCAN single point with independent-particle optics (6 atoms, 1,024 k-points, 107 bands, k·p interpolation between the k-points, spin-polarised): 2.1 min on 4 vCPUs (Intel Xeon)."]}}